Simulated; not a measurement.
{"formula": "Ge5Te4Se", "space_group": "C2/m", "property": "quasiparticle band gap", "method": {"name": "G₀W₀ from HSE06, without phonons or spin–orbit coupling", "program": "dft", "known_error": "In our tests on six crystals whose gaps in r²SCAN are too narrow to start from, G₀W₀ from HSE06 without spin–orbit coupling was 0.1 to 0.5 eV wider than the measured gap."}, "notes": ["Spin–orbit coupling on Te can narrow the gap by tenths of an eV or more where its p or d states form a band edge, above all a degenerate one.", "The DFT code gives the quasiparticle levels, and our own scripts extrapolate them in plane waves and k-points and interpolate them onto a denser mesh of k-points.", "Coordinates of k are in the reciprocal axes of the conventional cell."], "caution": "Some of these results are doubtful; see the notes after them.", "structure": {"cell": {"a": 13.752, "b": 4.152, "c": 10.154, "beta": 119.47}, "sites": [["Ge", "2a", 0, 0, 0], ["Ge", "4i", 0.1961, 0, 0.7915], ["Ge", "4i", 0.4053, 0, 0.5943], ["Te", "4i", 0.1962, 0, 0.3038], ["Te", "4i", 0.3963, 0, 0.0964], ["Se", "2c", 0, 0, 0.5]], "relaxed_in": "r²SCAN+rVV10", "starting_structure": "a calculated one from the Alexandria database"}, "values": {"band_gap_eV": 0.37, "gap_type": "indirect, but nearly direct", "valence_top_at": "zone-boundary point k = (0, 0, 0.5)", "conduction_bottom_at": "zone-boundary point k = (0.5, 0.5, −0.5)", "least_direct_gap_eV": 0.39, "least_direct_gap_at": "zone-boundary point k = (0, 0, 0.5)", "numerical_error_eV": 0.07, "quasiparticle_weight_at_valence_top": 0.78, "quasiparticle_weight_at_conduction_bottom": 0.78, "gap_between_the_same_states_in_HSE06_eV": 0.46, "gap_between_the_same_states_with_bare_exchange_eV": 3.6, "band_gap_with_spin_orbit_eV": null}, "ground_state": {"method": "r²SCAN+rVV10", "program": "dft", "energy_above_hull_meV_per_atom": 61, "band_gap_eV": 0.13, "band_gap_with_spin_orbit_eV": 0.0, "magnetic_order": "none"}, "notes_on_the_results": {"notes": ["Other k-points, in another valley or along a flat band, lie so near an edge in energy that whether the gap is direct is too close to tell. Taken at face value, the valence band is 0.02 eV lower at the zone-boundary point k = (1, 0, −0.5) than at the zone-boundary point k = (0, 0, 0.5), and the conduction band is 0.02 eV higher at the zone-boundary point k = (0, 0, 0.5) than at the zone-boundary point k = (0.5, 0.5, −0.5).", "In r²SCAN+rVV10 the valence-band top is at the zone-boundary point k = (1, 0, −0.5), where G₀W₀'s band is too near its own top to tell which is higher.", "In r²SCAN+rVV10 the conduction-band bottom is at the zone-boundary point k = (1, 0, −0.5), where G₀W₀'s band is too near its own bottom to tell which is lower.", "On 24 k-points, with the screening and the empty bands cut off at 100 eV, G₀W₀'s gap is an unconverged 0.30 eV. Extrapolating the mesh, from 10 and 24 points, changes that by −0.03 eV. Extrapolating the basis, by runs with harder PAW files and cutoffs of up to 260 eV on a coarser mesh, and by a remainder that is fitted to higher cutoffs in small cells, changes it by +0.10 eV. The numerical error is about ±0.07 eV, mostly from the basis.", "The gap with spin–orbit coupling isn't given as a value. The coupling leaves r²SCAN with little or no gap. Adding its shifts all the same would leave 0.25 eV, which may be far out."]}, "run_times": {"this_property": ["G₀W₀@HSE06 quasiparticle energies with their ground state, 2 runs (10 atoms, 648 bands, 100 eV screening cutoff): 39 s (3 k-points) and 64 s (10 k-points) on 4 vCPUs (AMD EPYC).", "G₀W₀@HSE06 quasiparticle energies with their ground state, 4 runs (10 atoms): from 21 s (3 k-points, 692 bands, 105 eV screening cutoff) to 70 s (3 k-points, 2,478 bands, 260 eV screening cutoff) on 16 vCPUs (AMD EPYC), summing to 2.7 min.", "r²SCAN+rVV10 single point with band energies (10 atoms, 108 k-points, bands at 8 k-points): 23 s on 4 vCPUs (AMD EPYC).", "r²SCAN single point, 2 runs (10 atoms): 10 s (48 k-points) and 17 s (144 k-points) on 4 vCPUs (AMD EPYC).", "r²SCAN single point with band energies (10 atoms, 108 k-points, bands at 157 k-points): 16 s on 16 vCPUs (AMD EPYC).", "r²SCAN single point with band energies, 2 runs (10 atoms, 108 k-points): 16 s (bands at 15 k-points) and 22 s (bands at 47 k-points) on 4 vCPUs (AMD EPYC).", "r²SCAN+SOC single point with band energies (10 atoms, 81 k-points, with a search for the band edges over many further k-points): 24 s on 16 vCPUs (AMD EPYC).", "Together these used 66 vCPU-minutes."]}}